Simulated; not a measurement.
{"formula": "RbH2I3O9", "space_group": "P1", "property": "surface energy and band edges", "of": {"face": "(0 1 1)", "terminations": ["H (out of HO), with O at 0.23 Å, O at 1.58 Å, H at 1.73 Å, IO at 2.12 Å, I at 2.37 Å, O at 2.49 Å, O at 2.59 Å, O at 2.83 Å and IO at 3.14 Å beneath it as cut", "H, with O at 0.23 Å, O at 1.57 Å, I at 2.06 Å, O at 2.16 Å, I at 2.28 Å, 2 O at 2.46 Å, O (out of HO) at 2.95 Å and O at 3.10 Å beneath it as cut"]}, "method": {"name": "r²SCAN on a slab", "program": "dft"}, "notes": ["The cut isn't flat, but goes round some atoms.", "The slab's two sides differ, so its energy and stress are their means, and any pair of numbers is in the order of the terminations.", "The slab is bare and stoichiometric. A learned potential (PET-OMat) chose its cut.", "The values leave out spin–orbit coupling.", "The remaining notes are on the crystal's structure and ground state.", "The gap in r²SCAN is typically 20 to 30% too narrow, by our tests."], "caution": "Some of these results are doubtful; see the notes after them.", "values": {"mean_surface_energy_J_per_m2": null, "ionisation_energy_eV": null, "electron_affinity_eV": null}, "structure": {"cell": {"a": 7.482, "b": 7.591, "c": 8.245, "alpha": 77.96, "beta": 85.04, "gamma": 82.76}, "sites": [["Rb", "1a", 0, 0, 0], ["Rb", "1a", 0.2767, 0.63, 0.3044], ["H", "1a", 0.1271, 0.8703, 0.6398], ["H", "1a", 0.1652, 0.3113, 0.6815], ["H", "1a", 0.5654, 0.2275, 0.4782], ["H", "1a", 0.7156, 0.4057, 0.8189], ["I", "1a", 0.2992, 0.5148, 0.8151], ["I", "1a", 0.4918, 0.1343, 0.2321], ["I", "1a", 0.5409, 0.9434, 0.8007], ["I", "1a", 0.7482, 0.6876, 0.4878], ["I", "1a", 0.7844, 0.5016, 0.0652], ["I", "1a", 0.9771, 0.1483, 0.4664], ["O", "1a", 0.0022, 0.5773, 0.0563], ["O", "1a", 0.0472, 0.355, 0.5002], ["O", "1a", 0.1034, 0.0015, 0.6488], ["O", "1a", 0.1792, 0.6534, 0.6457], ["O", "1a", 0.2297, 0.287, 0.7861], ["O", "1a", 0.2734, 0.0584, 0.2426], ["O", "1a", 0.3763, 0.7886, 0.9009], ["O", "1a", 0.4482, 0.2426, 0.4249], ["O", "1a", 0.4534, 0.3532, 0.0944], ["O", "1a", 0.5212, 0.4798, 0.7162], ["O", "1a", 0.5509, 0.851, 0.4999], ["O", "1a", 0.5955, 0.0179, 0.985], ["O", "1a", 0.6788, 0.6124, 0.308], ["O", "1a", 0.7409, 0.7832, 0.7954], ["O", "1a", 0.7581, 0.1626, 0.5759], ["O", "1a", 0.8251, 0.2812, 0.2043], ["O", "1a", 0.8308, 0.3875, 0.8754], ["O", "1a", 0.9103, 0.8381, 0.3819]], "relaxed_in": "r²SCAN", "starting_structure": "a measured one from the Crystallography Open Database", "slab": {"atoms": 90, "thickness_A": 18.2, "surface_cell": {"a": 7.48, "b": 9.97, "gamma": 88.6}}}, "ground_state": {"method": "r²SCAN", "program": "dft", "energy_above_hull_meV_per_atom": 0, "magnetic_order": "none"}, "notes_on_the_results": {"notes": ["As cut, the slab has an electric field inside, from a polar cut or from charge that passes between its sides, and it wasn't relaxed. Another termination of this face needn't have one. Such a field tilts a slab's levels, and makes its energy depend on its thickness. So its figures are unreliable, and none is given as a value.", "The cut breaks 5.4 Rb–O (3.05 to 3.09 Å) and 1.3 I–O (2.48 Å) bonds per nm², besides 4.0 H–O (1.63 to 1.72 Å) contacts, for the two new faces together."], "on_the_method": {"known_error": "None applies, since it gives no value."}}, "run_times": {"this_property": ["The learned potential PET-OMat, first guess at the structure, which DFT may not use (30 atoms): 16 s on 4 vCPUs (AMD EPYC).", "The learned potential PET-OMat, screening and relaxations of candidate slabs, 6 runs: from 3.6 min (at most 128 atoms, 1 face) to 21 min (at most 128 atoms, 13 faces) on 16 vCPUs (AMD EPYC), summing to 50 min.", "r²SCAN single point, 27 runs: from 10 s (30 atoms, 3×3×3 k-mesh) to 11 min (180 atoms, 28 k-points, cell with vacuum) on 16 vCPUs, summing to 52 min.", "r²SCAN relaxation in a fixed cell, 4 runs (9 k-points, cell with vacuum): from 57 s (60 atoms, 10 steps) to 2.3 min (90 atoms, 11 steps) on 16 vCPUs (AMD EPYC), summing to 7.3 min.", "r²SCAN single point with band energies, 3 runs: from 11 s (30 atoms, 3×3×3 k-mesh, bands at 1 k-point) to 1.7 min (90 atoms, 9 k-points, bands at 20 k-points, cell with vacuum) on 16 vCPUs (AMD EPYC), summing to 3.3 min.", "r²SCAN single point with band energies (30 atoms, 18 k-points, bands at 1 k-point): 25 s on 4 vCPUs (AMD EPYC).", "HSE06 single point with band energies (30 atoms, 18 k-points, bands at 4 k-points): 58 s on 16 vCPUs (AMD EPYC).", "HSE06 single point, 2 runs (60 atoms, 4 k-points, cell with vacuum): 47 to 62 s each on 16 vCPUs (AMD EPYC).", "Together these used 31 vCPU-hours.", "These runs were for 10 cuts of its faces together."]}}